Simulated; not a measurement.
{"formula": "Na3ScSb2Te6", "space_group": "C2/m", "property": "orbital make-up of the electronic states", "method": {"name": "r²SCAN+rVV10, with Löwdin's projections of the states", "program": "our DFT code", "known_error": "In our tests on 61 crystals, our DFT code and VASP agreed within 0.05 eV on a centre and 1 point on a share nine times in ten, but another choice of orbitals often changes a share by 10 to 60% of itself, and typically moves a centre by 0.1 eV, or by 0.3 for an early metal's d and 0.7 for a metal's p."}, "notes": ["Our DFT code projects the states on free atoms' orbitals, made orthogonal by Löwdin's method, and our own script averages over energy, so counts and shares are approximate.", "A shell's centre is the mean energy of the middle 80% of its filled states, over all its element's atoms, and its marks are the means around their 10% and 90% points. Its count includes its share of the bonds, so a formally empty shell has one too.", "Energies are from the valence-band top, and states are counted down to −17 eV. A shell may have gaps between its marks, so its centre is a mean and needn't be a level. Weight in a distant band can pull a mark far out, and the centre too.", "The shares of the highest filled and the lowest empty state are means over any states that are degenerate with them. Those within 0.3 eV can differ, since a flatter band nearby can outweigh that state.", "The rest of the states lies in shells that aren't named, such as most elements' outer s, or in no orbital, as between the atoms. Most metals' empty p shells aren't projected on, so their neighbours' counts and shares take in part of that weight.", "The d shell of Sc is wide enough to take in part of the neighbours' states, so its weight in the filled states can be too high.", "These states are calculated without spin–orbit coupling, which would split Sb 5p and Te 5p.", "The remaining notes are on the crystal's structure and ground state.", "The gap in r²SCAN+rVV10 is typically 20 to 30% too narrow, by our tests."], "values": {"filled_shells": {"Sc 3d": {"electrons_per_atom": 1.6, "centre_eV": -2.12, "lower_mark_eV": null, "upper_mark_eV": -0.9}, "Sb 5s": {"electrons_per_atom": 1.9, "centre_eV": -8.61, "lower_mark_eV": -12.1, "upper_mark_eV": -1.1}, "Sb 5p": {"electrons_per_atom": 2.6, "centre_eV": null, "lower_mark_eV": null, "upper_mark_eV": -2.2}, "Te 5s": {"electrons_per_atom": 1.8, "centre_eV": -10.81, "lower_mark_eV": -11.9, "upper_mark_eV": -8.2}, "Te 5p": {"electrons_per_atom": 4.7, "centre_eV": -2.23, "lower_mark_eV": -4.3, "upper_mark_eV": -0.9}}, "shares_within_0.3_eV_of_the_valence_band_top_percent": {"Te 5p": 78, "Sb 5s": 14, "Sc 3d": 4, "Sb 5p": 1, "the rest": 2}, "shares_within_0.3_eV_of_the_conduction_band_bottom_percent": {"Sc 3d": 40, "Sb 5p": 36, "Te 5p": 12, "Te 5s": 3, "the rest": 8}, "shares_of_the_highest_filled_state_percent": {"Te 5p": 82, "Sb 5s": 16, "the rest": 2}, "shares_of_the_lowest_empty_state_percent": {"Sb 5p": 46, "Sc 3d": 29, "Te 5p": 11, "Te 5s": 5, "the rest": 9}}, "structure": {"cell": {"a": 7.519, "b": 13.026, "c": 7.829, "beta": 108.68}, "sites": [["Na", "2a", 0, 0, 0], ["Na", "4g", 0, 0.3248, 0], ["Sc", "2d", 0, 0.5, 0.5], ["Sb", "4h", 0, 0.1654, 0.5], ["Te", "4i", 0.2545, 0, 0.7308], ["Te", "8j", 0.2368, 0.3387, 0.7276]], "relaxed_in": "r²SCAN+rVV10", "starting_structure": "a calculated one from the Alexandria database"}, "ground_state": {"method": "r²SCAN+rVV10", "program": "our DFT code", "energy_above_hull_meV_per_atom": 0, "magnetic_order": "none"}, "notes_on_the_results": {"notes": ["Part of Sb 5p lies far down, among the s bands, which pull its lower mark down to −9.4 eV, and can pull its centre too, which comes out at −4.03 eV, so neither is given as a value.", "Part of Sc 3d lies far down, among the s bands, which pull its lower mark down to −6.9 eV, so that isn't given as a value."]}, "run_times": {"this_property": ["Our DFT code, r²SCAN+rVV10 single point with density of states (12 atoms, 4×4×4 k-mesh, 648-point k-mesh for the density of states): 27 s on 16 vCPUs (AMD EPYC)."]}}